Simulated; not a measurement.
{"formula": "Sr2Cu5Al5", "space_group": "Amm2", "property": "plasma frequency and Fermi velocity", "method": {"name": "r²SCAN", "program": "The DFT code and BoltzTraP2 26.3.1", "known_error": "In our tests on 28 metals, its plasma frequencies missed the measured ones by 13% in the median and were mostly too high, most of all in the magnets Fe and FeSn, at 1.7 and 2.6 times the measured."}, "notes": ["BoltzTraP2 interpolated the bands from 425 irreducible k-points. The sums over the Fermi surface are at 300 K, without spin–orbit coupling. The plasma frequency is Drude's, unscreened. All electrons are taken to have one mean free path λ, which isn't calculated. Correlations that make electrons heavier are left out."], "structure": {"cell": {"a": 5.258, "b": 10.307, "c": 8.087}, "sites": [["Sr", "2a", 0, 0, 0], ["Sr", "2b", 0.5, 0, 0.3513], ["Cu", "2a", 0, 0, 0.602], ["Cu", "4d", 0, 0.1935, 0.3963], ["Cu", "4e", 0.5, 0.197, 0.9355], ["Al", "2b", 0.5, 0, 0.7647], ["Al", "8f", 0.2469, 0.2099, 0.6647]], "relaxed_in": "r²SCAN", "starting_structure": "a calculated one, made by putting other elements into a structure from the Materials Project or the Crystallography Open Database and relaxing it with the learned potential PET-OMat"}, "values": {"plasma_frequency_eV": 3.28, "rms_fermi_velocity_1e5_m_per_s": 4.76, "resistivity_times_mean_free_path_1e-16_ohm_m2": 23.5, "lowest_plasma_frequency_eV": 3.16, "highest_plasma_frequency_eV": 3.47, "resistivity_times_mean_free_path_along_best_axis_1e-16_ohm_m2": 21.8, "resistivity_times_mean_free_path_along_worst_axis_1e-16_ohm_m2": 25.8}, "ground_state": {"method": "r²SCAN", "program": "dft", "energy_above_hull_meV_per_atom": 40, "magnetic_order": "none"}, "notes_on_the_results": {"notes": ["The plasma frequency is 3.47 eV along c, 3.21 along b and 3.16 along a, with a root mean square of 3.28. On their own k-mesh, these sums have 0.33 states per eV and atom at the Fermi level.", "The resistivity times λ is 21.8 × 10⁻¹⁶ Ω m² along c, 23.2 along b and 25.8 along a, with a harmonic mean of 23.5."]}, "run_times": {"this_property": ["r²SCAN single point with band energies, 5 runs (12 atoms, 200 k-points): from 15 s (bands at 75 k-points) to 28 s (bands at 320 k-points) on 16 vCPUs (AMD EPYC), summing to 1.9 min.", "BoltzTraP2, band interpolation and Boltzmann transport, 3 runs (12 atoms, 5 bands): from 5 s (75 irreducible k-points) to 6 s (425 irreducible k-points) on 4 vCPUs (AMD EPYC), summing to 16 s.", "Together these used 31 vCPU-minutes."]}}